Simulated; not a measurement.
{"formula": "RbK2CrF8", "space_group": "P2/m", "property": "band gap", "method": {"name": "HSE06, without phonons or spin–orbit coupling", "program": "dft", "known_error": "In our tests on 44 magnetic insulators of 3d metals, HSE06 missed the measured gap, mostly an edge of absorption, by 0.7 eV on average, and was usually too wide."}, "notes": ["Those differ slightly, which adds to the error of any difference between the runs, and can by itself fail a check.", "Whether the gap is direct is judged in the zone of the magnetic cell, which is twice as large as the crystal's primitive cell and folds its bands.", "Excitations within a partly filled d shell can absorb light far below this gap.", "The remaining notes are on the crystal's structure and ground state.", "r²SCAN+U can choose the wrong magnetic order, or give one to a crystal that really has none."], "caution": "The crystal's structure or ground state is in some doubt; see the notes after the results.", "structure": {"cell": {"a": 4.716, "b": 5.438, "c": 7.862, "beta": 103.82}, "sites": [["Rb", "1a", 0, 0, 0], ["K", "2n", 0.3892, 0.5, 0.6914], ["Cr", "1c", 0, 0, 0.5], ["F", "2m", 0.3076, 0, 0.7006], ["F", "2n", 0.2873, 0.5, 0.9974], ["F", "4o", 0.17, 0.2373, 0.3964]], "relaxed_in": "r²SCAN+U (U = 1 eV on Cr)", "starting_structure": "a calculated one from the Alexandria database"}, "values": {"band_gap_eV": 3.26, "gap_type": "direct", "least_direct_gap_eV": 3.26, "sizes_of_the_largest_moments_within_atomic_spheres_μB": {"Cr": 1.63, "F": 0.48}}, "ground_state": {"method": "r²SCAN+U", "program": "dft", "energy_above_hull_meV_per_atom": 24, "band_gap_eV": 1.2, "magnetic_order": "ferrimagnetic", "kind_of_order_is_decided_in_this_method": false}, "notes_on_the_results": {"notes": ["Both edges belong to the majority spin.", "HSE06's band edges weren't sought beyond its k-mesh and the semilocal bands' valleys, so the gap may be narrower.", "The remaining notes are on the crystal's structure and ground state.", "The crystal's relaxation began in space group P-1 with 12 atoms in the primitive cell, and ended within 0.03 Å of the higher symmetry of space group P2/m.", "The magnetic order is undecided, since the orders that were compared may have ended in different structures or states."]}, "run_times": {"this_property": ["HSE06 single point with band energies (24 atoms, 18 k-points, bands at 6 k-points, spin-polarised): 2.4 min on 16 vCPUs (Intel Xeon).", "PBEsol+U single point (24 atoms, 8 k-points, spin-polarised): 44 s on 4 vCPUs (Intel Xeon).", "PBEsol+U single point (24 atoms, 8 k-points, spin-polarised): 9 s on 16 vCPUs (Intel Xeon).", "PBEsol+U search for the lowest filling of the orbitals (24 atoms, 8 k-points, spin-polarised, light settings): 2.7 min on 4 vCPUs (Intel Xeon).", "HSE06 single point with band energies (24 atoms, 18 k-points, bands at 6 k-points, spin-polarised): 21 min on 16 vCPUs (Intel Xeon).", "Together these used 6.6 vCPU-hours."]}}